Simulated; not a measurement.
{"formula": "XeF2", "space_group": "I4/mmm", "property": "band gap under pressure", "method": {"name": "r²SCAN+rVV10, from cells of slightly less and more volume with the shape and atoms relaxed, at 0 K", "program": "dft", "known_error": "In our tests of r²SCAN on nine mostly stiff crystals without moments, the gap's dE/d ln V was on average 1.0 eV from the measured one and its dE/dP 7 meV per GPa, though a soft crystal's error per GPa can be many times that."}, "notes": ["Its molecules, chains or layers are only weakly bound to one another, so the modulus, and any slope per GPa, is rough.", "The slopes leave out spin–orbit coupling, which can change them.", "The remaining notes are on the crystal's structure and ground state.", "In a crystal of molecules, the gap in r²SCAN+rVV10 was typically 35 to 45% narrower than by G₀W₀ in our tests.", "With spin–orbit coupling a gap in r²SCAN+rVV10 is usually too narrow, so it needn't be nearer the real one than the gap without."], "structure": {"cell": {"a": 4.147, "c": 7.029}, "sites": [["Xe", "2a", 0, 0, 0], ["F", "4e", 0, 0, 0.2865]], "relaxed_in": "r²SCAN+rVV10", "starting_structure": "a measured one from the Crystallography Open Database"}, "values": {"gap_slope_with_pressure_meV_per_GPa": -172, "gap_slope_with_log_volume_eV": 2.84, "least_direct_gap_slope_with_log_volume_eV": 2.98, "hydrostatic_bulk_modulus_GPa": 16.5}, "measured": ["Measured: bulk modulus 9.8 GPa (solid, 298 K)."], "ground_state": {"method": "r²SCAN+rVV10", "program": "dft", "energy_above_hull_meV_per_atom": 0, "band_gap_eV": 3.06, "band_gap_with_spin_orbit_eV": 2.77, "magnetic_order": "none"}, "notes_on_the_results": {"notes": ["With 2% less and more volume (steps of 0.02 in ln V), and the shape and atoms relaxed, the pressure changes by +0.35 and −0.31 GPa, which is a bulk modulus of 16.5 GPa. Each 1% of volume changes a by 0.44% and c by 0.13%.", "The r²SCAN+rVV10 gap changes by −58 meV when squeezed and by +56 meV when stretched, so dE/d ln V is 2.84 eV and dE/dP is −171.9 meV per GPa.", "The least direct gap changes by −61 meV when squeezed and by +58 meV when stretched, so its dE/d ln V is 2.98 eV and its dE/dP is −180.2 meV per GPa.", "The remaining notes are on the crystal's structure and ground state.", "Its volume ends 7% smaller than in the measured structure from which it began. The calculation leaves out thermal and zero-point expansion.", "An estimate puts this formula's other structure higher. It rests on a stored DFT result in the DFT code's r²SCAN, shifted by a fit to the scale of the DFT code's r²SCAN+rVV10. Only the shift depends on a structure that a learned potential relaxed."]}, "run_times": {"this_property": ["r²SCAN+rVV10 relaxation in a fixed cell, 5 runs (3 atoms, 600 k-points): from 7 s (1 step) to 10 s (3 steps) on 4 vCPUs (Intel Xeon), summing to 41 s.", "r²SCAN+rVV10 single point with band energies, 3 runs (3 atoms, 144 k-points): from 5 s to 6 s (both of those: bands at 61 k-points) on 4 vCPUs (Intel Xeon), summing to 17 s.", "Together these used 3.9 vCPU-minutes."]}}